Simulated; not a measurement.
{"formula": "CsAcHfS4", "space_group": "P2_1/m", "property": "Bader charges", "method": {"name": "r²SCAN+rVV10, with Bader's analysis of the density", "program": "our DFT code", "known_error": "In our tests on over 100 crystals, our DFT code's and VASP's mean charges of an element differed by 0.01 e in the median, and by about 0.3 e at most, in perchlorates, where our DFT code's match a calculation with all the electrons."}, "notes": ["A Bader charge is not an oxidation state: in a salt it's usually smaller, and in an alloy it also counts how the atoms share the space.", "Our own script averages the atoms' charges, and gives any maximum of the density on a bond between two like atoms of a non-metal or metalloid to those atoms.", "The values leave out spin–orbit coupling.", "The remaining notes are on the crystal's structure and ground state.", "The gap in r²SCAN+rVV10 is typically 20 to 30% too narrow, by our tests."], "values": {"mean_charges_e": {"Cs": 0.83, "Ac": 2.1, "Hf": 2.06, "S": -1.25}, "mean_basin_volumes_Å3": {"Cs": 40.0, "Ac": 25.2, "Hf": 14.4, "S": 36.2}}, "structure": {"cell": {"a": 7.196, "b": 6.983, "c": 9.531, "beta": 108.65}, "sites": [["Cs", "2e", 0.2215, 0.25, 0.4376], ["Ac", "2e", 0.2726, 0.25, 0.9467], ["Hf", "2e", 0.7193, 0.25, 0.8209], ["S", "2e", 0.9227, 0.25, 0.6689], ["S", "2e", 0.9253, 0.25, 0.0689], ["S", "4f", 0.5048, 0.0082, 0.208]], "relaxed_in": "r²SCAN+rVV10", "starting_structure": "a calculated one from the Alexandria database"}, "ground_state": {"method": "r²SCAN+rVV10", "program": "our DFT code", "energy_above_hull_meV_per_atom": 106, "magnetic_order": "none"}, "run_times": {"this_property": ["Our DFT code, r²SCAN+rVV10 single point with Bader charges (14 atoms, 90 k-points): 23 s on 16 vCPUs (Intel Xeon)."]}}